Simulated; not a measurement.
{"formula": "ScHCl", "space_group": "R-3m", "property": "Seebeck coefficient against doping and temperature", "of": {"carriers": "holes"}, "method": {"name": "Boltzmann equation at a constant relaxation time, on r²SCAN's bands with spin–orbit coupling and without rVV10", "program": "The DFT code and BoltzTraP2 26.3.1", "known_error": "In our tests on six undoped semimetals at 300 K, it had the wrong sign in four, and missed the measured coefficients by 9 to 177 μV/K. In later tests with the DFT code on ScAs and WSi₂, whose bands overlap by over 1 eV, it had the right signs, and missed their small coefficients by up to 7 μV/K. Our only test on a doped crystal whose bands overlap by over 0.1 eV in r²SCAN was Cu₃SbSe₄, which is really a semiconductor, and there it missed measured coefficients by up to 340 μV/K. Our checks add no k-points between the lines that a note describes, so a value can occasionally be off by several times what they show, above all where many bands cross near an edge, as in a supercell."}, "notes": ["Each mass is that of one parabolic band with as many holes and the same conductivity or Seebeck coefficient. Those are of the holes alone, and count the undoped crystal's own among them.", "While one sign of carrier conducts, the coefficient depends on how the relaxation time changes with energy, and not on its length. The second set of values has scattering in proportion to the density of states, which in doped crystals missed measurements by more, nearly always falling short, and sometimes had the wrong sign. Among undoped semimetals it had the measured sign in CoSi, NbP, NbAs, TaAs and ScAs, but on r²SCAN's bands not in Fe₂VAl.", "Doping only moves the Fermi level in the static crystal's bands, which is crude at 10²¹ per cm³. Phonon drag and polarons are left out, and whether the crystal can be so doped or so heated isn't calculated."], "caution": "Some of these results are doubtful; see the notes after them.", "structure": {"cell": {"a": 3.474, "c": 26.338}, "sites": [["Sc", "6c", 0, 0, 0.119], ["H", "6c", 0, 0, 0.195], ["Cl", "6c", 0, 0, 0.3912]], "relaxed_in": "r²SCAN+rVV10", "starting_structure": "a calculated one from the Materials Project"}, "values": {"net_doping_per_cm3": [1e+18, 1e+19, 1e+20, 1e+21], "seebeck_coefficient_microvolt_per_K": {"300 K": [-31, -31, -30, 9], "600 K": [-39, -39, -36, 6], "900 K": [-40, -40, -37, 2]}, "seebeck_coefficient_with_scattering_by_density_of_states_microvolt_per_K": {"300 K": [70, 71, 79, 22], "600 K": [84, 84, 84, 37], "900 K": [76, 76, 74, 40]}, "seebeck_coefficient_by_axis_microvolt_per_K": {"a": {"300 K": [-31, -31, -30, 9], "600 K": [-39, -39, -36, 6], "900 K": [-40, -40, -37, 2]}, "c": {"300 K": [-26, -27, -35, -100], "600 K": [-60, -61, -68, -105], "900 K": [-90, -90, -93, -85]}}, "conductivity_over_relaxation_time_1e18_per_ohm_m_s": {"300 K": [38, 38, 37, 33], "600 K": [40, 40, 39, 35], "900 K": [42, 42, 42, 39]}, "conductivity_over_relaxation_time_by_axis_1e18_per_ohm_m_s": {"a": {"300 K": [57, 57, 56, 49], "600 K": [60, 60, 58, 53], "900 K": [63, 63, 62, 58]}, "c": {"300 K": [0.41, 0.41, 0.4, 0.062], "600 K": [0.29, 0.29, 0.28, 0.1], "900 K": [0.24, 0.24, 0.23, 0.12]}}, "undoped_seebeck_coefficient_microvolt_per_K": {"300 K": -31, "600 K": -39, "900 K": -40}, "undoped_seebeck_coefficient_with_scattering_by_density_of_states_microvolt_per_K": {"300 K": 70, "600 K": 84, "900 K": 76}, "undoped_seebeck_coefficient_by_axis_microvolt_per_K": {"a": {"300 K": -31, "600 K": -39, "900 K": -40}, "c": {"300 K": -26, "600 K": -60, "900 K": -89}}, "undoped_conductivity_over_relaxation_time_1e18_per_ohm_m_s": {"300 K": 38, "600 K": 40, "900 K": 42}, "undoped_conductivity_over_relaxation_time_by_axis_1e18_per_ohm_m_s": {"a": {"300 K": 58, "600 K": 60, "900 K": 63}, "c": {"300 K": 0.41, "600 K": 0.29, "900 K": 0.24}}, "undoped_carriers_of_each_sign_per_cm3": {"300 K": 6.9e+20, "600 K": 7.4e+20, "900 K": 8.3e+20}, "fermi_level_below_the_valence_band_top_eV": {"300 K": [0.32, 0.32, 0.33, 0.45], "600 K": [0.34, 0.34, 0.35, 0.47], "900 K": [0.37, 0.37, 0.38, 0.5]}, "conductivity_mass_in_electron_masses": {"300 K": [0.79, 0.79, 0.8, 0.89], "600 K": [0.82, 0.82, 0.83, 0.92], "900 K": [0.86, 0.86, 0.87, 0.96]}, "seebeck_mass_in_electron_masses": {"300 K": [0.51, 0.51, 0.5, 0.45], "600 K": [0.51, 0.51, 0.5, 0.45], "900 K": [0.5, 0.5, 0.5, 0.45]}, "highest_power_factor_over_relaxation_time_1e10_W_per_m_K2_s": {"300 K": 0.25, "600 K": 0.11, "900 K": 0.0096}, "doping_at_that_power_factor_per_cm3": {"300 K": 1e+21, "600 K": 1e+21, "900 K": 1e+21}, "seebeck_coefficient_at_that_power_factor_microvolt_per_K": {"300 K": 9, "600 K": 6, "900 K": 2}, "overlap_of_these_bands_eV": 0.38}, "ground_state": {"method": "r²SCAN+rVV10", "program": "dft", "energy_above_hull_meV_per_atom": 0, "magnetic_order": "none"}, "notes_on_the_results": {"notes": ["The undoped crystal's own electrons and holes change the coefficient by 10 μV/K or more up to 10²⁰ per cm³ at 300 K, up to 10²¹ at 600 K and up to 10²¹ at 900 K, and the second set's often at heavier doping and lower temperature too. Those values, of which some even have their sign reversed, hang on the overlap, and on giving electrons and holes the same relaxation time. r²SCAN can close a real gap. HSE06 gives these bands no gap.", "The bands have an overlap of 0.38 eV, against an overlap of 0.39 eV without spin–orbit coupling. A narrow gap or an overlap can change much with the method, and these results with it.", "Within 0.3 eV of their top, the valence bands have maxima at the zone-boundary point k = (0, 0, 1.5) (one valley). Here k is in the reciprocal axes of the conventional cell. Valleys with a barrier of under 15 meV between them count as one. Where two bands cross, the interpolation can make the crossing look like a valley.", "The sums count the calculated bands' states within 1.2 eV of the band edges, with BoltzTraP2's limit on the Fermi function's argument (fd._FD_XMAX) set to 60. For the second set, our script finds the mean squared velocity at each energy in bins of 0.005 meV, on up to eight randomly shifted k-meshes.", "BoltzTraP2 interpolated the bands from 1,593 k-points that symmetry leaves distinct, and misses further points near the edges by about 1 meV. The crystal's lattice planes lie up to 8.8 Å apart, so each k-point near a band edge was put on a line of 16 across the zone, at right angles to those planes. As a check, the sums were repeated with lines of half as many, and with a Fourier series that is smoother from one line to the next, and on a coarser mesh of the interpolated bands, each time with other random shifts. That changes the given tables of Seebeck coefficients and conductivities by 1% or less, with a coefficient's size taken as at least 86 μV/K and at most 500.", "If the real crystal has a gap, even HSE06 may leave it too narrow or closed, since the structure was relaxed without one, which can move the bonds that set it.", "The undoped values hang on the overlap, and the coefficient above all on the assumption that electrons and holes have the same relaxation time. At 300, 600 and 900 K the two sets disagree even in its sign, so the bands alone don't settle it.", "The values without an axis are for grains of all orientations side by side. It can conduct under 5% as well along c as it does at best, so the coefficient there is of little use, and a few carriers of the other sign can set it.", "The highest power factor is sought among the dopings of 10¹⁷ to 10²¹ per cm³ that give the coefficient the carriers' own sign, and leave the Fermi level within 0.5 eV of the overlap. At 300, 600 and 900 K it is still rising at one of those limits. At 300, 600 and 900 K its coefficient is under 100 μV/K in size, so the carriers' own conduction of heat would leave a poor thermoelectric."]}, "run_times": {"this_property": ["r²SCAN single point, 2 runs (6 atoms): 5 s (98 k-points) and 9 s (1,058 k-points) on 4 vCPUs (Intel Xeon).", "r²SCAN single point with band energies, 2 runs (6 atoms, 578 k-points): 6 s (bands at 8 k-points) and 15 s (bands at 267 k-points) on 4 vCPUs (Intel Xeon).", "r²SCAN single point with band energies (6 atoms, 578 k-points, bands at 1,008 k-points): 11 s on 16 vCPUs (AMD EPYC).", "r²SCAN+SOC single point with band energies, 3 runs (6 atoms, 722 k-points): from 9 s (bands at 60 k-points) to 15 s (bands at 285 k-points) on 16 vCPUs, summing to 33 s.", "r²SCAN+SOC single point with band energies, 5 runs (6 atoms, 722 k-points, bands at 230 k-points): 30 to 61 s each on 4 vCPUs (Intel Xeon), summing to 4.3 min.", "BoltzTraP2, band interpolation and Boltzmann transport, 4 runs (6 atoms, 7 bands): from 26 s (805 irreducible k-points) to 65 s (1,593 irreducible k-points) on 4 vCPUs (AMD EPYC), summing to 2.5 min.", "BoltzTraP2, band interpolation and search for valleys (6 atoms, 7 bands, 449 irreducible k-points): 4 s on 4 vCPUs (AMD EPYC).", "Together these used 42 vCPU-minutes."]}}